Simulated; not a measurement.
{"formula": "CsNiH3", "space_group": "P6_3/mmc", "property": "electric field gradients and quadrupole couplings", "method": {"name": "r²SCAN", "program": "our DFT code", "known_error": "In our tests on 74 crystals, none a known magnet or with a U, 83 quadrupole couplings lay typically 10% from the measured ones, but small ones can be far off, and in four salts with nearly degenerate d orbitals Fe's Mössbauer splittings were mostly 1.6 to 3 times too large."}, "notes": ["The gradients are for atoms at rest. Vzz is the tensor's principal value of largest size. A coupling is the size of eQVzz/h, for the isotope's tabulated quadrupole moment Q (Stone, IAEA, INDC(NDS)-0833, 2021).", "The gradient at Ni is less sure than the known error says. In our repeats of gradients over 0.3 × 10²¹ V/m² that passed our other checks, our DFT code's and VASP's sizes differed by over a quarter at 17 of 48 sites of Ni and 12 of 44 of Ir, against 4% of all others.", "The gradients are those of the magnetic state, whose order, uneven filling of the orbitals or slight distortion can give a site a gradient or an asymmetry that the structure's symmetry forbids. Where it makes a site's atoms differ, the largest is given. An NQR line leaves out the hyperfine field of that order, which would split it.", "Our tests had no ²H.", "The remaining notes are on the crystal's structure and ground state.", "r²SCAN can choose the wrong magnetic order, or give one to a crystal that really has none."], "caution": "The crystal's structure or ground state is in some doubt; see the notes after the results.", "values": {"sites": {"Cs": {"Vzz_1e21_V_per_m2": 9.13, "asymmetry": 0.0, "Vzz_axis": "along c", "isotope": "133Cs", "quadrupole_coupling_size_MHz": 0.757, "highest_NQR_line_MHz": 0.162}, "Ni": {"Vzz_1e21_V_per_m2": -2.49, "asymmetry": 0.0, "isotope": "61Ni", "quadrupole_coupling_size_MHz": 9.75, "highest_NQR_line_MHz": 4.88}, "H": {"Vzz_1e21_V_per_m2": -0.5, "asymmetry": 0.39, "isotope": "2H", "quadrupole_coupling_size_MHz": 0.035, "highest_NQR_line_MHz": 0.029}}}, "structure": {"cell": {"a": 6.197, "c": 4.658}, "sites": [["Cs", "2c", "1/3", "2/3", 0.25], ["Ni", "2a", 0, 0, 0], ["H", "6h", 0.8869, 0.7738, 0.25]], "relaxed_in": "r²SCAN", "starting_structure": "a calculated one, made by putting other elements into a structure from the Materials Project or the Crystallography Open Database and relaxing it with the learned potential PET-OMat"}, "ground_state": {"method": "r²SCAN", "program": "our DFT code", "energy_above_hull_meV_per_atom": 0, "magnetic_order": "antiferromagnetic"}, "notes_on_the_results": {"notes": ["The remaining notes are on the crystal's structure and ground state.", "Without a U, the gap in r²SCAN of a compound with moments on an open d shell can be several times too narrow."]}, "run_times": {"this_property": ["Our DFT code, r²SCAN single point with electric field gradients (10 atoms, 288 k-points, spin-polarised): 45 s on 4 vCPUs (Intel Xeon)."]}}